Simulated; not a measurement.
{"material": "amorphous Si₇₈Al₂₂ oxynitride with 68% N", "nominal_atomic_percent": {"Al": 9.13, "N": 39.79, "O": 18.72, "Si": 32.36}, "how_its_cells_were_made": "The learned potential PET-MAD-S 1.6 cooled 6 melts of about 100 atoms (starting temperature 3900 to 4300 K) at 85 to 94 K/ps, with its pressure corrected to DFT's, to 45% of their starting temperature, and then to 300 K in a few ps. VASP, in r²SCAN+rVV10 without spin, then relaxed each glass's atoms and volume at 0 K. Springs kept the hot anions from pairing. So fast a quench leaves more disorder than a real glass has, and the composition may really crystallise or unmix.", "cell": "Number 3 of 6. One cell's values scatter about the glass's.", "atoms_in_the_cell": {"Al": 9, "N": 39, "O": 19, "Si": 32}, "structure": {"method": "A learned potential's quench, last relaxed in r²SCAN+rVV10 by our DFT code.", "cubic_cell_side_angstrom": 10.34, "positions_angstrom": {"Al": [[4.54, 7.19, 6.36], [7.54, 8.3, 2.71], [2.19, 8.57, 3.76], [7.26, 5.29, 2.84], [8.44, 0.42, 2.05], [6.42, 1.46, 9.41], [9.64, 9.0, 4.79], [8.41, 5.72, 7.91], [2.3, 9.8, 6.16]], "N": [[3.2, 10.26, 7.78], [7.55, 5.36, 0.83], [1.3, 3.98, 9.48], [0.91, 1.32, 9.0], [7.49, 7.05, 6.98], [9.78, 0.31, 0.83], [6.08, 3.77, 3.16], [1.47, 9.31, 2.28], [4.24, 5.61, 7.38], [5.86, 6.85, 2.24], [8.22, 1.33, 8.84], [6.32, 9.45, 3.76], [9.84, 6.46, 8.75], [0.17, 5.44, 0.82], [7.4, 3.0, 5.82], [6.66, 2.57, 0.64], [8.19, 8.96, 8.68], [7.67, 1.46, 3.27], [7.05, 9.58, 1.28], [4.17, 9.11, 2.11], [8.19, 9.77, 5.74], [2.89, 6.92, 3.12], [9.15, 9.32, 3.01], [5.7, 10.09, 9.37], [0.81, 8.83, 8.31], [9.1, 5.09, 6.1], [9.92, 3.04, 7.43], [9.32, 3.0, 10.31], [0.86, 5.2, 4.03], [5.55, 8.89, 6.76], [9.68, 7.99, 0.53], [5.78, 0.85, 5.43], [9.32, 7.23, 4.92], [6.79, 5.64, 4.66], [10.25, 2.82, 4.82], [2.22, 6.53, 9.02], [0.75, 3.02, 2.12], [7.65, 4.23, 8.72], [2.25, 3.26, 6.78]], "O": [[2.9, 7.98, 6.65], [6.64, 7.48, 10.03], [5.23, 1.21, 2.3], [4.75, 5.69, 10.21], [2.81, 1.34, 1.71], [4.82, 7.72, 4.64], [5.0, 3.48, 5.84], [1.07, 8.91, 5.06], [4.4, 7.87, 8.79], [1.26, 0.87, 6.11], [8.46, 6.79, 2.52], [3.48, 9.75, 4.78], [3.02, 4.15, 2.55], [5.64, 2.17, 8.0], [3.36, 5.12, 5.0], [2.44, 2.26, 4.17], [1.1, 6.37, 6.53], [2.55, 9.8, 10.26], [8.8, 4.28, 2.99]], "Si": [[10.26, 9.21, 1.66], [6.95, 9.07, 9.93], [0.08, 6.02, 5.34], [2.53, 5.35, 3.6], [5.98, 2.17, 6.46], [0.85, 5.67, 9.55], [5.62, 10.0, 2.23], [4.62, 9.41, 8.23], [9.15, 6.41, 1.08], [3.92, 6.31, 8.92], [7.66, 3.83, 0.08], [8.0, 6.36, 5.53], [2.36, 2.63, 2.58], [9.69, 8.16, 9.11], [3.59, 4.35, 6.41], [4.47, 7.51, 2.96], [6.33, 4.04, 4.8], [8.67, 2.92, 8.51], [2.76, 10.03, 1.49], [1.68, 7.43, 7.63], [6.05, 6.34, 0.63], [5.11, 9.54, 5.12], [10.26, 3.84, 3.42], [1.86, 10.22, 8.85], [6.42, 2.35, 2.36], [0.38, 3.75, 0.62], [7.25, 0.43, 4.6], [1.17, 2.87, 8.15], [9.11, 3.37, 5.95], [9.67, 1.24, 9.83], [1.45, 2.29, 5.45], [7.45, 8.78, 7.03]]}}, "density": {"method": "The volume that VASP's r²SCAN+rVV10 gave after the learned potential's quench.", "known_error": "It was 4% from the measured density (root mean square) in 45 oxide glasses and dense films.", "g_per_cm3": 2.99}, "thermal_conductivity": {"method": "Calculated by the harmonic theory of Allen and Feldman, in r²SCAN+rVV10 without spin, by our plane-wave PAW DFT code. That relaxed the cell's atoms again at its volume, to 0.003 eV/Å, and found its force constants by perturbation theory, at 500 eV and Γ. They were interpolated to 4×4×4 wavevectors, with the long-ranged forces of the Born charges. A mode's diffusivity sums its couplings to the others by the heat flux, and we gave that sum's delta function a Gaussian's standard deviation of 1.8 meV, which is four spacings of the lower half of the modes. The modes have Bose–Einstein statistics, and the structure is frozen at every temperature. Anharmonicity, the long free paths of sound waves, any electrons' heat and a film's interfaces are left out.", "known_error": "It usually reads low, and it failed its check on films. For about 55 bulk oxide glasses at room temperature, it gave a median 0.8 of the measured value, and 0.65 to 1.1 for eight in ten. About a quarter of those were measured as diffusivities, which we multiplied by our own heat capacities. For 19 oxide and nitride films the median was 0.8 too, but that range was 0.5 to 1.6, and it predicted the changes between one laboratory's films no better than assuming none. In–Zn and In–Ga–Zn oxides read 0.45 to 0.75, and no oxide of Hf or Zr could be checked. Other temperatures are nearly unchecked, and the cold values can be much lower still, as Si₃N₄'s was at 100 K.", "cautions": ["Some of these results are doubtful; see the notes after them."], "at_300_k_w_per_m_k": 1.28, "along_x_y_and_z_at_300_k_w_per_m_k": [1.17, 1.3, 1.36], "by_temperature_w_per_m_k": {"100 K": 0.473, "150 K": 0.758, "200 K": 0.981, "250 K": 1.15, "300 K": 1.28, "400 K": 1.45, "500 K": 1.56, "600 K": 1.62}, "notes_on_the_results": {"cautions": ["In this cell, halving or doubling the Gaussian changes the value at 100 K by 17%."]}}, "dielectric_response": {"method": "Perturbation theory in r²SCAN+rVV10 by our DFT code, on a shifted 2×2×2 mesh, with the ions' part from the harmonic modes at Γ. One soft mode can dominate that part in a cell.", "known_error": "These weren't themselves checked against measurements. In 356 oxide cells both constants were a median 2% above those of a method in VASP, whose static constant erred by about 25% against measured oxides. That one was 1.6 to 1.8 times too high for five of nine films with much La or Zr, and only 0.4 to 0.6 of the four highest measured constants, those of Nb₂O₅, SrTa₂O₆, LaLuO₃ and a bismuth borate.", "electronic_dielectric_constant": 3.57, "static_dielectric_constant": 8.03, "mean_born_charges_e": {"Al": 2.79, "N": -2.32, "O": -1.98, "Si": 3.22}}, "run_times": ["r²SCAN+rVV10 relaxation, perturbation theory with a field and Allen–Feldman sums in our DFT code (99 atoms): 374 s on 16 vCPUs (AMD EPYC)."]}